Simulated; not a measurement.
{"formula": "Sr5YZn6", "space_group": "Cmmm", "property": "relaxed structure and formation energy", "method": {"name": "r²SCAN", "program": "dft", "known_error": "On alloys and other crystals with few anions or none in our tests, it missed measured formation enthalpies by 0.05 eV per atom and volumes by 1.5% on average. Its competing phases and elements may have used any of our builds. Put on one zero, their energies agreed within 0.13 meV per atom in nine of ten, but about one magnetic run in fifty ended in another state."}, "notes": ["The hull is built from a list of measured and predicted phases of these elements, in the same method. Most of those were relaxed by a learned potential and then loosely by DFT, which in a few left the potential's cell as it was.", "In our tests the cohesive energies of 22 transition metals missed by 0.4 eV per atom on average, and a compound carries its elements' errors in proportion.", "The states at the Fermi level are averaged over about 0.1 eV.", "A label such as Sr1 counts that element's sites, in the structure's order.", "The formation energy is relative to fcc Sr (ferromagnetic in r²SCAN, unlike the real metal; the moments lower that metal by about 8 meV per Sr atom), hcp Y (ferromagnetic in r²SCAN, unlike the real metal; the moments lower that metal by about 40 meV per Y atom) and hcp Zn.", "Our list of phases has no other structure of this formula, so none was compared."], "structure": {"cell": {"a": 5.395, "b": 16.314, "c": 7.601}, "sites": [["Sr", "2a", 0, 0, 0], ["Sr", "4i", 0, 0.3322, 0], ["Sr", "4j", 0, 0.3309, 0.5], ["Y", "2d", 0, 0, 0.5], ["Zn", "4l", 0, 0.5, 0.285], ["Zn", "8n", 0, 0.1563, 0.266]], "relaxed_in": "r²SCAN", "before_relaxation": {"source": "a guess, made by putting other elements into a known structure and scaling its cell", "space_group": "Cmmm", "cell": {"a": 5.421, "b": 16.218, "c": 7.73}, "sites": [["Sr", "2a", 0, 0, 0], ["Sr", "4i", 0, 0.3328, 0], ["Sr", "4j", 0, 0.333, 0.5], ["Y", "2d", 0, 0, 0.5], ["Zn", "4l", 0, 0.5, 0.2586], ["Zn", "8n", 0, 0.1638, 0.254]]}}, "values": {"formation_energy_eV_per_atom": -0.182, "energy_above_hull_meV_per_atom": 73, "cohesive_energy_eV_per_atom": 2.01, "band_gap_eV": 0.0, "states_at_fermi_level_per_eV_per_atom": 0.65, "unenhanced_sommerfeld_coefficient_mJ_per_K2_per_mol_of_atoms": 1.52, "density_g_per_cm3": 4.56, "volume_Å3_per_atom": 27.87, "magnetic_order": "none", "dimensions_of_bonding": 3, "is_polar": false, "nearest_neighbours_Å": {"Y–Zn": 3.11, "Sr–Zn": 3.21}, "neighbours": {"Sr1": "8 Zn (4 at 3.25 and 4 at 3.46 Å), 2 Y at 3.80 Å and 4 Sr at 3.84 Å", "Sr2": "8 Zn (4 at 3.38, 2 at 3.49 and 2 at 3.51 Å) and 6 Sr (4 at 3.80 and 2 at 3.84 Å)", "Sr3": "8 Zn (2 at 3.21, 4 at 3.24 and 2 at 3.36 Å) and 4 Sr (2 at 3.77 and 2 at 3.80 Å)", "Y": "8 Zn (4 at 3.11 and 4 at 3.15 Å) [cube]", "Zn1": "2 Y at 3.15 Å, 6 Sr (2 at 3.21, 2 at 3.46 and 2 at 3.49 Å) and 1 Zn at 3.27 Å", "Zn2": "1 Y at 3.11 Å and 7 Sr at 3.24 to 3.51 Å"}, "lowest_mixture_of_other_formulas": [{"formula": "SrYZn4", "space_group": "P6/mmm", "share_of_atoms": 0.5, "formation_energy_eV_per_atom": -0.375, "structure_is_by_analogy": true}, {"formula": "SrZn", "space_group": "Pnma", "share_of_atoms": 0.333, "formation_energy_eV_per_atom": -0.201, "structure_is_from": "the Materials Project"}, {"formula": "Sr", "share_of_atoms": 0.167}], "energy_above_that_mixture_meV_per_atom": 73}, "notes_on_the_results": {"notes": ["DFT reaches this structure both by itself and after a learned potential has taken the relaxation's first steps. No distortion of lower symmetry was looked for, except any that an order of spins or orbitals brings, so the crystal may be unstable against one.", "No lower state came from starting with parallel spins."]}, "run_times": {"relaxation_and_ground_state": ["The learned potential PET-MAD, first guess at the structure, which DFT may not use (12 atoms): 12 s on 4 vCPUs (AMD EPYC).", "r²SCAN single point, 3 runs (12 atoms): from 12 s (120 k-points, light settings) to 42 s (24 k-points, spin-polarised) on 4 vCPUs (AMD EPYC), summing to 78 s.", "r²SCAN single point, 3 runs (12 atoms): from 8 s (270 k-points) to 9 s (120 k-points, spin-polarised, light settings) on 16 vCPUs (AMD EPYC), summing to 25 s.", "r²SCAN relaxation (12 atoms, 144 k-points, 4 steps): 13 s on 16 vCPUs (AMD EPYC).", "r²SCAN relaxation (12 atoms, 48 k-points, 5 steps): 20 s on 4 vCPUs (AMD EPYC).", "r²SCAN single point with band energies (12 atoms, 144 k-points, bands at 116 k-points): 19 s on 16 vCPUs (AMD EPYC).", "Together these used 23 vCPU-minutes."]}}